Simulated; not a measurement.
{"formula": "Mg4Rh2Ag3", "space_group": "P-3m1", "property": "orbital make-up of the electronic states", "method": {"name": "r²SCAN, with Löwdin's projections of the states", "program": "our DFT code", "known_error": "In our tests on 61 crystals, our DFT code and VASP agreed within 0.05 eV on a centre and 1 point on a share nine times in ten, but another choice of orbitals often changes a share by 10 to 60% of itself, and typically moves a centre by 0.1 eV, or by 0.3 for an early metal's d and 0.7 for a metal's p."}, "notes": ["Our DFT code projects the states on free atoms' orbitals, made orthogonal by Löwdin's method, and our own script averages over energy, so counts and shares are approximate.", "A shell's centre is the mean energy of the middle 80% of its filled states, over all its element's atoms, and its marks are the means around their 10% and 90% points. Its count includes its share of the bonds, so a formally empty shell has one too.", "Energies are from the Fermi level, and states are counted down to −12 eV. A shell may have gaps between its marks, so its centre is a mean and needn't be a level. Weight in a distant band can pull a mark far out, and the centre too.", "Densities of states are of both spins, and are converged to about 5%, except beside narrow peaks and in dips. Those at the Fermi level are averaged over about 0.1 eV, so beside a steep edge they take in its tail."], "caution": "Some of these results are doubtful; see the notes after them.", "values": {"filled_shells": {"Rh 4d": {"electrons_per_atom": 9.0, "centre_eV": -1.87, "lower_mark_eV": -3.4, "upper_mark_eV": -1.0}, "Ag 4d": {"electrons_per_atom": 9.9, "centre_eV": -5.28, "lower_mark_eV": -6.0, "upper_mark_eV": -3.9}}, "states_at_the_fermi_level_per_eV_per_atom": 0.3, "mean_states_per_eV_per_atom_in_ranges_from_the_fermi_level": {"−1.5 to 0 eV": 0.59, "−0.3 to 0 eV": 0.29, "0 to 0.3 eV": 0.28, "0 to 1.5 eV": 0.33}, "shares_at_the_fermi_level_percent": {"Rh 4d": 31, "Ag 4d": 4, "the rest": 65}, "states_at_the_fermi_level_per_eV_per_atom_of_its_element": {"Rh 4d": 0.41, "Ag 4d": 0.033}}, "structure": {"cell": {"a": 4.464, "c": 8.491}, "sites": [["Mg", "2c", 0, 0, 0.321], ["Mg", "2d", "1/3", "2/3", 0.1125], ["Rh", "2d", "1/3", "2/3", 0.7862], ["Ag", "1a", 0, 0, 0], ["Ag", "2d", "1/3", "2/3", 0.4401]], "relaxed_in": "r²SCAN", "starting_structure": "a calculated one from the Alexandria database"}, "ground_state": {"method": "r²SCAN", "program": "our DFT code", "energy_above_hull_meV_per_atom": 57, "magnetic_order": "none"}, "notes_on_the_results": {"notes": ["Within 1.5 eV of the Fermi level the density of states, per eV and atom and averaged over about 0.1 eV, is highest (1.72) at the lower end of that range. Within 1.5 eV of the Fermi level it is lowest (0.25) at −0.35 eV.", "The rest of the states lies in shells that aren't named, such as most elements' outer s, or in no orbital, as between the atoms. At the Fermi level it is so large that the named shells are a poor description. Most metals' empty p shells aren't projected on, so their neighbours' counts and shares take in part of that weight."]}, "run_times": {"this_property": ["Our DFT code, r²SCAN single point with density of states (9 atoms, 405 k-points, 2,312-point k-mesh for the density of states): 13 s on 16 vCPUs (AMD EPYC)."]}}